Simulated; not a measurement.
{"formula": "FeCo", "space_group": "P2_1/m", "property": "orbital make-up of the electronic states", "method": {"name": "r²SCAN, with Löwdin's projections of the states", "program": "our DFT code", "known_error": "In our tests on 61 crystals, our DFT code and VASP agreed within 0.05 eV on a centre and 1 point on a share nine times in ten, but another choice of orbitals often changes a share by 10 to 60% of itself, and typically moves a centre by 0.1 eV, or by 0.3 for an early metal's d and 0.7 for a metal's p."}, "notes": ["Our DFT code projects the states on free atoms' orbitals, made orthogonal by Löwdin's method, and our own script averages over energy, so counts and shares are approximate.", "A shell's centre is the mean energy of the middle 80% of its filled states, over all its element's atoms, and its marks are the means around their 10% and 90% points. Its count includes its share of the bonds, so a formally empty shell has one too.", "Energies are from the Fermi level, and states are counted down to −12 eV. A shell may have gaps between its marks, so its centre is a mean and needn't be a level. Weight in a distant band can pull a mark far out, and the centre too.", "Densities of states are of both spins, and are converged to about 5%, except beside narrow peaks and in dips. Those at the Fermi level are averaged over about 0.1 eV, so beside a steep edge they take in its tail.", "The rest of the states lies in shells that aren't named, such as most elements' outer s, or in no orbital, as between the atoms. Most metals' empty p shells aren't projected on, so their neighbours' counts and shares take in part of that weight.", "The remaining notes are on the crystal's structure and ground state.", "r²SCAN puts the magnetic metals Cr, Fe and Co too low in energy beside many of their compounds, so one that has been made can seem unstable, most of all where that element is among its competing phases.", "r²SCAN can give a metal moments that are too large, or that the real one lacks, and can choose the wrong order."], "values": {"filled_shells": {"Fe 3d": {"electrons_per_atom": 6.7, "centre_eV": -3.16, "lower_mark_eV": -5.2, "upper_mark_eV": -1.4}, "Co 3d": {"electrons_per_atom": 7.7, "centre_eV": -2.97, "lower_mark_eV": -5.0, "upper_mark_eV": -1.5}}, "states_at_the_fermi_level_per_eV_per_atom": 0.45, "mean_states_per_eV_per_atom_in_ranges_from_the_fermi_level": {"−1.5 to 0 eV": 0.58, "−0.3 to 0 eV": 0.44, "0 to 0.3 eV": 0.5, "0 to 1.5 eV": 0.95}, "shares_at_the_fermi_level_percent": {"Co 3d": 42, "Fe 3d": 37, "the rest": 21}, "states_at_the_fermi_level_per_eV_per_atom_of_its_element": {"Fe 3d": 0.33, "Co 3d": 0.39}}, "structure": {"cell": {"a": 4.708, "b": 4.004, "c": 4.905, "beta": 100.05}, "sites": [["Fe", "2e", 0.125, 0.25, 0.1851], ["Fe", "2e", 0.6327, 0.25, 0.4377], ["Co", "2e", 0.1268, 0.25, 0.6869], ["Co", "2e", 0.6278, 0.25, 0.9374]], "relaxed_in": "r²SCAN", "starting_structure": "a calculated one from the Alexandria database"}, "ground_state": {"method": "r²SCAN", "program": "our DFT code", "energy_above_hull_meV_per_atom": 55, "magnetic_order": "ferromagnetic"}, "notes_on_the_results": {"notes": ["Within 1.5 eV of the Fermi level the density of states, per eV and atom and averaged over about 0.1 eV, is highest (1.70) at the lower end of that range. Within 1.5 eV of the Fermi level it is lowest (0.29) at −0.50 eV.", "The remaining notes are on the crystal's structure and ground state.", "The crystal lies 55 meV per atom above another structure of this formula, a measured one (COD 9004229) in space group Pm-3m."]}, "run_times": {"this_property": ["Our DFT code, r²SCAN single point with density of states (8 atoms, 576 k-points, 3,136-point k-mesh for the density of states, spin-polarised): 65 s on 16 vCPUs (AMD EPYC)."]}}